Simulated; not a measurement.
{"formula": "La8Rh3Pt2", "space_group": "C2/m", "property": "Bader charges", "method": {"name": "r²SCAN, with Bader's analysis of the density", "program": "our DFT code", "known_error": "In our tests on over 100 crystals, our DFT code's and VASP's mean charges of an element differed by 0.01 e in the median, and by about 0.3 e at most, in perchlorates, where our DFT code's match a calculation with all the electrons."}, "notes": ["Sites are numbered by element in the order of the structure's list, and are given only where an element's atoms differ by 0.05 e or more.", "A Bader charge is not an oxidation state: in a salt it's usually smaller, and in an alloy it also counts how the atoms share the space.", "Our own script averages the atoms' charges, and gives any maximum of the density on a bond between two like atoms of a non-metal or metalloid to those atoms.", "Electrons between the atoms, as in an electride, count as an atom's unless the density has a maximum there.", "The values leave out spin–orbit coupling."], "values": {"mean_charges_e": {"La": 1.19, "Rh": -1.82, "Pt": -2.05}, "charges_of_unlike_sites_e": {"La1": 1.2, "La2": 1.1, "La3": 1.24}, "mean_basin_volumes_Å3": {"La": 29.3, "Rh": 31.6, "Pt": 42.6}}, "structure": {"cell": {"a": 15.183, "b": 8.145, "c": 7.052, "beta": 108.23}, "sites": [["La", "4i", 0.1128, 0, 0.4188], ["La", "4i", 0.3895, 0, 0.5986], ["La", "8j", 0.1197, 0.2387, 0.9075], ["Rh", "2a", 0, 0, 0], ["Rh", "4h", 0, 0.2583, 0.5], ["Pt", "4i", 0.2569, 0, 0.8351]], "relaxed_in": "r²SCAN", "starting_structure": "a calculated one from the Alexandria database"}, "ground_state": {"method": "r²SCAN", "program": "our DFT code", "energy_above_hull_meV_per_atom": 60, "magnetic_order": "none"}, "run_times": {"this_property": ["Our DFT code, r²SCAN single point with Bader charges (13 atoms, 216 k-points): 52 s on 16 vCPUs (Intel Xeon)."]}}